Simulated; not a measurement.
{"formula": "Ba2Sr3As4", "space_group": "P2_1/c", "property": "band gap under pressure", "method": {"name": "r²SCAN+rVV10, from cells of slightly less and more volume with the shape and atoms relaxed, at 0 K", "program": "dft", "known_error": "In our tests of r²SCAN on nine mostly stiff crystals without moments, the gap's dE/d ln V was on average 1.0 eV from the measured one and its dE/dP 7 meV per GPa, though a soft crystal's error per GPa can be many times that."}, "caution": "The crystal's structure or ground state is in some doubt; see the notes after the results.", "values": {"gap_slope_with_pressure_meV_per_GPa": -32.7, "gap_slope_with_log_volume_eV": 1.32, "least_direct_gap_slope_with_log_volume_eV": 1.43, "hydrostatic_bulk_modulus_GPa": 40.3}, "structure": {"cell": {"a": 8.908, "b": 8.353, "c": 8.282, "beta": 114.1}, "sites": [["Ba", "4e", 0.306, 0.1786, 0.4526], ["Sr", "2a", 0, 0, 0], ["Sr", "4e", 0.2853, 0.6515, 0.2877], ["As", "4e", 0.003, 0.1085, 0.6097], ["As", "4e", 0.3956, 0.5352, 0.6784]], "relaxed_in": "r²SCAN+rVV10", "starting_structure": "a guess, made by putting other elements into another crystal's structure, and relaxing or resizing it with learned potentials"}, "ground_state": {"method": "r²SCAN+rVV10", "program": "dft", "energy_above_hull_meV_per_atom": 0, "band_gap_eV": 0.93, "magnetic_order": "none"}, "notes_on_the_results": {"notes": ["With 2% less and more volume (steps of 0.02 in ln V), and the shape and atoms relaxed, the pressure changes by +0.84 and −0.77 GPa, which is a bulk modulus of 40.3 GPa. Each 1% of volume changes a by 0.43%, b by 0.33% and c by 0.31%, and the angles too.", "The r²SCAN+rVV10 gap changes by −27 meV when squeezed and by +26 meV when stretched, so dE/d ln V is 1.32 eV and dE/dP is −32.7 meV per GPa.", "The least direct gap changes by −31 meV when squeezed and by +26 meV when stretched, so its dE/d ln V is 1.43 eV and its dE/dP is −35.6 meV per GPa.", "The remaining notes are on the crystal's structure and ground state.", "At its size, the gap in r²SCAN+rVV10 is typically 20 to 40% too narrow, by our tests, and can be under half the real one."]}, "run_times": {"this_property": ["r²SCAN+rVV10 relaxation in a fixed cell, 7 runs (18 atoms, 72 k-points): from 15 s (1 step) to 46 s (5 steps) on 16 vCPUs (AMD EPYC), summing to 4.0 min.", "r²SCAN+rVV10 single point with band energies, 3 runs (18 atoms): from 20 s (48 k-points, bands at 33 k-points) to 26 s (40 k-points, bands at 52 k-points) on 16 vCPUs (AMD EPYC), summing to 69 s.", "Together these used 82 vCPU-minutes."]}}